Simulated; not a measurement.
{"formula": "Ba4As2S", "space_group": "I-42d", "property": "electric field gradients and quadrupole couplings", "method": {"name": "r²SCAN+rVV10", "program": "dft", "known_error": "In our tests on 74 crystals, 83 quadrupole couplings of various elements lay typically 10% from the measured ones, and within 25% four times in five, though small ones can be far off."}, "notes": ["The gradients are for atoms at rest. Vzz is the tensor's principal value of largest size. A coupling is the size of eQVzz/h, for the isotope's tabulated quadrupole moment Q (Stone, IAEA, INDC(NDS)-0833, 2021).", "The remaining notes are on the crystal's structure and ground state.", "The gap in r²SCAN+rVV10 is typically 20 to 30% too narrow, by our tests."], "structure": {"cell": {"a": 9.819, "c": 9.806}, "sites": [["Ba", "16e", 0.0692, 0.1837, 0.3083], ["As", "8d", 0.3729, 0.25, 0.125], ["S", "4a", 0, 0, 0]], "relaxed_in": "r²SCAN+rVV10", "starting_structure": "a guess, made by putting other elements into another crystal's structure, and relaxing or resizing it with learned potentials"}, "values": {"sites": {"Ba": {"Vzz_1e21_V_per_m2": -6.96, "asymmetry": 0.35, "isotope": "137Ba", "quadrupole_coupling_size_MHz": 39.7, "highest_NQR_line_MHz": 20.3}, "As": {"Vzz_1e21_V_per_m2": 3.98, "asymmetry": 0.75, "Vzz_axis": "at right angles to c", "isotope": "75As", "quadrupole_coupling_size_MHz": 30.0, "highest_NQR_line_MHz": 16.3}, "S": {"Vzz_1e21_V_per_m2": 1.9, "asymmetry": 0.0, "isotope": "33S", "quadrupole_coupling_size_MHz": 3.19, "highest_NQR_line_MHz": 1.59}}}, "ground_state": {"method": "r²SCAN+rVV10", "program": "dft", "energy_above_hull_meV_per_atom": 0, "magnetic_order": "none"}, "notes_on_the_results": {"notes": ["By Löwdin's projections, As's p orbital along the axis of Vzz holds 1.33 electrons, and the two across it 1.35 each on average. These counts move charge from anions to cations, so they compare only between sites with like neighbours, and to about 0.03 electron. In our tests an imbalance of under 0.2 electron followed the gradient poorly."]}, "run_times": {"this_property": ["r²SCAN+rVV10 single point with electric field gradients (14 atoms, 5×5×5 k-mesh): 40 s on 4 vCPUs (AMD EPYC).", "r²SCAN+rVV10 single point (14 atoms, 5×5×5 k-mesh): 55 s on 4 vCPUs (AMD EPYC).", "Together these used 6.3 vCPU-minutes."]}}